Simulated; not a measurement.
{"formula": "NaAuS4O14", "space_group": "P2_1/c", "property": "relaxed structure and formation energy", "method": {"name": "r²SCAN", "program": "dft", "known_error": "On oxides and halides in our tests, it missed measured formation enthalpies by 0.07 eV per atom and volumes by 1% on average. Its competing phases and elements may have used any of our builds. Put on one zero, their energies agreed within 0.13 meV per atom in nine of ten, but about one magnetic run in fifty ended in another state."}, "notes": ["A learned potential took the relaxation's first steps, and DFT finished it. No distortion of lower symmetry was looked for, except any that an order of spins or orbitals brings, so the crystal may be unstable against one.", "The values with spin–orbit coupling rest on a further run, with no atom moved. All the others leave it out.", "The hull is built from a list of measured and predicted phases of these elements, in the same method. Most of those were relaxed by a learned potential and then loosely by DFT, which in a few left the potential's cell as it was.", "In our tests the cohesive energies of 22 transition metals missed by 0.4 eV per atom on average, and a compound carries its elements' errors in proportion.", "A label such as S1 counts that element's sites, in the structure's order.", "The formation energy is relative to bcc Na, fcc Au, orthorhombic S₈ and O₂ molecules.", "Our list of phases has no other structure of this formula, so none was compared.", "In our tests on compounds of Rh, Ir, Pd, Pt or Au with oxygen or a halogen, the gap in r²SCAN was typically 30 to 50% narrower than HSE06's, which may itself be too wide."], "structure": {"cell": {"a": 5.423, "b": 12.017, "c": 9.883, "beta": 113.67}, "sites": [["Na", "2a", 0, 0, 0], ["Au", "2d", 0.5, 0, 0.5], ["S", "4e", 0.2857, 0.0357, 0.7403], ["S", "4e", 0.351, 0.2259, 0.5821], ["O", "4e", 0.0714, 0.0015, 0.7795], ["O", "4e", 0.1853, 0.1559, 0.6635], ["O", "4e", 0.1813, 0.1805, 0.0233], ["O", "4e", 0.2765, 0.538, 0.1128], ["O", "4e", 0.3229, 0.1497, 0.4529], ["O", "4e", 0.3784, 0.7387, 0.8148], ["O", "4e", 0.4493, 0.5481, 0.6482]], "relaxed_in": "r²SCAN", "before_relaxation": {"source": "a measured one from the Crystallography Open Database", "space_group": "P2_1/c", "cell": {"a": 5.333, "b": 11.934, "c": 9.82, "beta": 113.93}, "sites": [["Na", "2a", 0, 0, 0], ["Au", "2d", 0.5, 0, 0.5], ["S", "4e", 0.28, 0.037, 0.7394], ["S", "4e", 0.354, 0.2269, 0.5832], ["O", "4e", 0.0584, 0.0031, 0.7748], ["O", "4e", 0.1812, 0.1567, 0.6604], ["O", "4e", 0.1842, 0.1789, 0.0233], ["O", "4e", 0.2776, 0.5377, 0.113], ["O", "4e", 0.3303, 0.1508, 0.4539], ["O", "4e", 0.3731, 0.7385, 0.8106], ["O", "4e", 0.4541, 0.5499, 0.6456]]}}, "values": {"formation_energy_eV_per_atom": -1.245, "energy_above_hull_meV_per_atom": 0, "cohesive_energy_eV_per_atom": 4.05, "band_gap_eV": 2.4, "gap_is_direct": true, "least_direct_gap_eV": 2.4, "density_g_per_cm3": 3.22, "volume_Å3_per_atom": 14.75, "magnetic_order": "none", "formation_energy_with_spin_orbit_eV_per_atom": -1.249, "band_gap_with_spin_orbit_eV": 2.42, "least_direct_gap_with_spin_orbit_eV": 2.42, "dimensions_of_bonding": 3, "is_polar": false, "nearest_neighbours_Å": {"S–O": 1.42, "Au–O": 2.0, "Na–O": 2.35}, "neighbours": {"Na": "6 O (2 at 2.35 and 4 at 2.36 Å) [NaO₆ octahedron, angles 82 to 98°]", "Au": "4 O at 2.00 Å [AuO₄ square]", "S1 and S2": "4 O at 1.42 to 1.66 Å", "O1, O3 and O7": "1 S at 1.42 to 1.43 Å and 1 Na at 2.35 to 2.36 Å", "O2": "2 S at 1.62 and 1.66 Å (122° apart)", "O4 and O5": "1 S at 1.53 Å and 1 Au at 2.00 Å (S–O–Au 118 to 120°)", "O6": "1 S at 1.42 Å"}, "lowest_mixture_of_other_formulas": [{"formula": "NaAu(SO4)2", "space_group": "P2_1/c", "share_of_atoms": 0.6, "formation_energy_eV_per_atom": -1.291, "structure_is_from": "the Materials Project"}, {"formula": "SO3", "space_group": "P2_1/c", "share_of_atoms": 0.4, "formation_energy_eV_per_atom": -1.117, "structure_is_from": "the Materials Project"}], "energy_above_that_mixture_meV_per_atom": -23}, "measured": ["Measured at 153 K: a = 5.333 Å, b = 11.934 Å, c = 9.820 Å and β = 113.93° (Logemann and Wickleder, Inorganic Chemistry, 2011; COD 4326717). The relaxed volume is 3.3% larger. In the measured cell, the relaxed fractional coordinates put every atom within 0.07 Å of its measured place.", "Measured: volume 14.28 Å³/atom (153 K, diffraction)."], "notes_on_the_results": {"notes": ["Through its 6 O, Na shares corners with 6 S. Through its 4 O, Au shares corners with 4 S. Through its 4 O, S1 shares corners with 2 Na, 1 Au and 1 S (S–O–S 122°). Through its 4 O, S2 shares corners with 1 Na, 1 Au and 1 S (S–O–S 122°).", "The relaxed crystal is itself among the listed phases, one from the Materials Project, and the Materials Project or the COD lists a sample in its space group.", "No moments survive from a start with parallel spins.", "The band gap is direct, at the zone-boundary point k = (0.5, 0, 0). Here k is in the reciprocal axes of the conventional cell."]}, "run_times": {"relaxation_and_ground_state": ["The learned potential PET-MAD, first guess at the structure, which DFT may not use (40 atoms): 14 s on 4 vCPUs (AMD EPYC).", "r²SCAN single point, 2 runs (40 atoms): 11 s (20 k-points, spin-polarised) and 19 s (72 k-points) on 16 vCPUs (AMD EPYC).", "r²SCAN single point (40 atoms, 12 k-points): 17 s on 4 vCPUs (AMD EPYC).", "r²SCAN relaxation (40 atoms, 20 k-points, 10 steps): 28 s on 16 vCPUs (AMD EPYC).", "r²SCAN single point with band energies, 3 runs (40 atoms, 20 k-points): from 15 s (bands at 20 k-points) to 28 s (bands at 72 k-points) on 16 vCPUs (AMD EPYC), summing to 59 s.", "r²SCAN+SOC single point with band energies (40 atoms, 12 k-points, bands at 12 k-points): 30 s on 16 vCPUs (AMD EPYC).", "Together these used 41 vCPU-minutes."]}}